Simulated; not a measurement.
{"material": "amorphous SiO₂/largely crystalline HfO₂ with an oxide layer of 75% Ga and 25% Nd", "family": "dipole layers between amorphous silica and largely crystalline hafnia", "design": {"dopant": "Ga", "codopant": "Nd", "share": 25}, "added_cations_1e14_per_cm2": {"Ga": 5.44, "Nd": 1.81}, "method": "Learned potentials made this structure. NEP89 quenched the two films, and PET-MAD relaxed them, and then, with every mass set to 25 u, melted the middle of the stack at 5000 K, held it at 3200 K for 4.5 ps, cooled it to 1400 K in 9 ps and then to 100 K, and relaxed it. r²SCAN in our DFT code at 500 eV (PAW, Γ point, dipole correction) then relaxed it for up to 12 steps, towards 0.12 eV/Å. Atoms tagged 0 stayed where the potentials put them, and those tagged 2 moved as one body. The undoped stacks' and crystalline oxides' values were calculated beforehand in our DFT code, with the same PAW files. A threshold shift is the vacuum step of a blank, which is the same stack with a layer of HfO₂, less this stack's. The learned potential is poor for open 4f shells, so it melted La in place of Nd, and only the DFT relaxation tells the two apart. There Nd is trivalent, with its 4f electrons held in the core, so their levels are left out of the gap.", "check_against_measurements": "This method missed its check: for six elements, differences between mean shifts were 0.32 V off, where 0.25 was allowed and predicting no change gives 0.44. That supports a large change's direction, and not its size. The other quantities are unchecked. No measured shift was compared for Ga. No measured shift was compared for Nd.", "limits": "There is no silicon channel, gate metal or fixed charge, and the layer was put at the interface by hand. The potentials have no explicit long-range electrostatics. PET-MAD's energies favour large dipoles more than r²SCAN's do, so it probably exaggerates differences between layers. The slab's free faces can set its gap. The melt's height is fixed by an assumed volume for each oxide, which the added thickness mostly repeats.", "note": "This is one small glass. Its step scatters from glass to glass by 0.6 to 1.2 V, depending on the layer, so only the mean of many is a prediction. A state's shares are as our DFT code divides it among the atoms, and another division would give other shares.", "caution": "Some of these results are doubtful; see the notes after them.", "zero_of_the_shifts": "The blank only adds HfO₂ to HfO₂, which should shift nothing, yet its vacuum step lies 0.26 ± 0.05 V from that of the stack with no layer, for an unknown cause. So the zero of these shifts is unsure by about that much, and those from the blank were mostly more negative than the measured ones. This layer's mean shift is negative from the blank and positive from the stack with no layer, so the calculation doesn't show which way it moves a threshold.", "threshold_shift_of_all_cells_V": {"mean": -0.177, "standard_error": 0.075, "cells": 128, "mean_from_the_stack_with_no_layer": 0.088}, "r2SCAN": {"vacuum_step_hafnia_less_silica_eV": -1.424, "slab_gap_eV": 4.19, "highest_filled_state_shares": {"O": 0.95, "Si": 0.0, "Hf": 0.05, "Nd": 0.0, "Ga": 0.0}, "lowest_empty_state_shares": {"O": 0.59, "Si": 0.03, "Hf": 0.16, "Nd": 0.04, "Ga": 0.19}, "threshold_shift_V": 0.54, "largest_force_left_eV_per_angstrom": 0.099, "dopants": {"Ga": {"effective_coordination_number": 4.2, "oxygen_bond_angstrom": 1.874, "share_of_its_oxygens_on_Si": 0.32, "share_of_its_oxygens_on_Hf": 0.77}, "Nd": {"effective_coordination_number": 4.8, "oxygen_bond_angstrom": 2.377, "share_of_its_oxygens_on_Si": 0.73, "share_of_its_oxygens_on_Hf": 0.18}}, "Si_O_Si_bridges": 44, "oxygens_on_one_Si": 10, "O_O_bonds": 0}, "structure_from_the_learned_potentials": {"cell_angstrom": [10.5, 10.5, 29.0], "elements": "O Si O O O O Si O O O Si O O Si O O Si Si Si O O Si O O O Si Si O Si O O O Si O O Si Si O O Si O Si O Si O O O O Si Si O O Si O O Si O O Si O O O O O O O Si O O O Si O O O Hf O O O O O Hf O O Hf O O Hf O O O Hf O O O Hf O O O Hf O Hf O O O O O O O O O O O Hf O O Hf Hf Hf O O Hf O O Hf Hf Hf Hf Hf Hf Hf O O O Hf Hf Hf O O O O O O Hf O O O Nd Ga O O Nd Ga O Ga Ga O O O Ga O Ga O O O", "tags": "01001000101100110111010010110011010010011000100000010010000101110110111111221222111211221221211221211122211212222211212222212122211111112111121211111111111111111111", "positions_angstrom": [[7.891, 5.193, 6.506], [9.269, 1.785, 10.524], [6.822, 0.282, 8.236], [1.609, 0.13, 8.187], [1.646, 1.731, 10.497], [0.536, 1.276, 6.065], [8.693, 3.921, 7.17], [8.406, 7.182, 8.207], [10.018, 8.568, 14.208], [0.491, 7.145, 8.1], [8.781, 4.681, 10.261], [7.756, 1.94, 10.035], [2.058, 3.404, 5.556], [9.74, 7.282, 9.146], [9.775, 6.021, 10.283], [7.258, 9.17, 10.071], [4.563, 2.6, 8.445], [8.411, 8.646, 13.87], [4.13, 3.747, 12.834], [5.017, 6.285, 9.979], [5.439, 8.671, 7.939], [8.626, 9.362, 10.92], [3.94, 5.146, 5.418], [1.858, 6.798, 5.827], [2.401, 5.718, 10.112], [4.308, 0.776, 6.116], [5.814, 5.521, 11.175], [7.588, 7.429, 14.528], [6.03, 9.64, 9.09], [7.02, 7.79, 6.033], [4.343, 8.66, 12.338], [3.079, 0.165, 11.625], [7.302, 1.797, 8.502], [9.783, 8.64, 10.008], [4.41, 7.724, 5.672], [0.564, 7.515, 6.503], [3.765, 9.33, 10.959], [9.622, 7.086, 5.876], [4.414, 2.258, 5.367], [3.157, 1.842, 11.263], [9.185, 0.371, 11.359], [1.221, 1.483, 8.989], [6.127, 2.892, 8.542], [3.434, 6.524, 6.153], [5.738, 6.41, 12.546], [3.928, 3.719, 7.49], [5.436, 10.142, 5.759], [4.317, 1.161, 7.708], [8.194, 6.815, 6.627], [3.628, 3.622, 5.901], [8.135, 2.38, 7.218], [4.879, 3.9, 14.35], [0.884, 2.815, 6.485], [3.536, 6.479, 7.763], [10.091, 1.47, 9.178], [1.424, 10.497, 6.565], [8.848, 4.271, 8.731], [2.868, 0.084, 5.828], [5.616, 8.594, 6.322], [3.276, 5.293, 12.994], [0.703, 9.109, 6.246], [4.503, 1.972, 12.518], [2.623, 3.159, 12.21], [4.918, 10.102, 10.119], [10.112, 3.799, 6.397], [3.95, 2.368, 9.916], [3.497, 6.637, 9.405], [1.507, 2.741, 8.002], [5.13, 4.142, 11.597], [7.694, 10.07, 14.228], [1.128, 8.394, 14.182], [3.178, 8.196, 9.961], [8.966, 2.287, 15.438], [6.39, 5.935, 19.808], [10.158, 0.587, 22.103], [8.41, 9.971, 21.816], [6.405, 8.627, 19.125], [6.658, 9.649, 23.628], [8.409, 7.247, 21.624], [8.406, 1.998, 21.617], [1.497, 1.945, 19.41], [3.278, 5.925, 20.008], [3.097, 0.716, 20.029], [4.907, 8.502, 23.205], [3.329, 9.226, 16.687], [3.238, 3.149, 19.516], [1.407, 8.503, 23.209], [1.406, 4.725, 21.819], [10.01, 5.327, 16.667], [4.907, 9.972, 21.814], [8.407, 3.249, 23.203], [6.819, 0.749, 20.009], [8.408, 4.722, 21.817], [6.426, 3.241, 19.5], [3.311, 7.219, 16.477], [3.158, 1.956, 23.572], [3.162, 7.208, 23.581], [7.75, 4.685, 13.729], [6.657, 5.836, 22.108], [8.505, 4.061, 18.576], [4.953, 7.411, 19.574], [8.251, 1.091, 17.949], [4.905, 4.724, 21.817], [6.654, 7.208, 23.576], [6.656, 1.957, 23.57], [6.058, 1.463, 15.516], [4.502, 7.104, 14.857], [4.904, 7.249, 21.621], [1.782, 6.656, 17.979], [4.905, 1.998, 21.617], [10.154, 1.955, 23.576], [1.407, 9.973, 21.816], [3.157, 0.587, 22.102], [1.404, 7.251, 21.626], [9.998, 8.814, 19.167], [8.113, 9.588, 18.744], [8.409, 8.501, 23.207], [7.833, 0.72, 15.925], [3.156, 9.649, 23.629], [1.404, 2.0, 21.619], [4.906, 3.249, 23.202], [10.159, 9.648, 23.632], [10.155, 7.206, 23.585], [1.071, 7.674, 19.552], [10.157, 5.839, 22.11], [6.495, 4.773, 18.195], [1.406, 3.251, 23.205], [6.659, 0.586, 22.101], [3.156, 5.839, 22.109], [8.251, 2.234, 19.553], [1.496, 7.357, 15.427], [10.132, 1.348, 19.908], [4.802, 3.622, 17.504], [6.385, 5.885, 14.453], [2.963, 4.802, 18.367], [4.895, 1.957, 19.463], [6.656, 4.397, 23.63], [10.389, 6.041, 19.888], [3.139, 8.531, 19.362], [7.134, 5.029, 16.261], [4.665, 6.324, 17.781], [10.156, 4.396, 23.633], [8.912, 4.212, 15.21], [3.155, 4.397, 23.632], [1.823, 7.594, 12.935], [8.038, 9.392, 16.853], [4.77, 0.183, 13.804], [10.119, 4.942, 18.457], [3.389, 1.523, 15.293], [2.7, 5.09, 16.28], [1.217, 5.147, 11.919], [4.712, 2.738, 15.832], [8.384, 8.51, 12.251], [1.038, 5.52, 15.634], [3.784, 7.054, 13.097], [4.778, 0.7, 18.005], [1.816, 0.688, 17.762], [9.537, 3.396, 11.074], [3.384, 10.105, 18.436], [1.077, 3.765, 18.504], [2.324, 0.236, 16.024], [0.157, 4.774, 14.214], [1.835, 9.833, 14.494], [7.349, 5.179, 10.746]]}, "structure_after_r2SCAN": {"cell_angstrom": [10.5, 10.5, 29.0], "elements": "O Si O O O O Si O O O Si O O Si O O Si Si Si O O Si O O O Si Si O Si O O O Si O O Si Si O O Si O Si O Si O O O O Si Si O O Si O O Si O O Si O O O O O O O Si O O O Si O O O Hf O O O O O Hf O O Hf O O Hf O O O Hf O O O Hf O O O Hf O Hf O O O O O O O O O O O Hf O O Hf Hf Hf O O Hf O O Hf Hf Hf Hf Hf Hf Hf O O O Hf Hf Hf O O O O O O Hf O O O Nd Ga O O Nd Ga O Ga Ga O O O Ga O Ga O O O", "tags": "01001000101100110111010010110011010010011000100000010010000101110110111111221222111211221221211221211122211212222211212222212122211111112111121211111111111111111111", "positions_angstrom": [[7.891, 5.193, 6.506], [9.278, 1.781, 10.524], [6.822, 0.282, 8.236], [1.609, 0.13, 8.187], [1.649, 1.692, 10.502], [0.536, 1.276, 6.065], [8.693, 3.921, 7.17], [8.406, 7.182, 8.207], [10.122, 8.396, 14.156], [0.491, 7.145, 8.1], [8.828, 4.682, 10.256], [7.766, 1.945, 10.032], [2.058, 3.404, 5.556], [9.74, 7.282, 9.146], [9.822, 6.023, 10.283], [7.242, 9.192, 10.106], [4.563, 2.6, 8.445], [8.529, 8.518, 13.796], [4.191, 3.698, 12.762], [5.058, 6.269, 9.929], [5.439, 8.671, 7.939], [8.651, 9.358, 10.896], [3.94, 5.146, 5.418], [1.858, 6.798, 5.827], [2.456, 5.64, 10.07], [4.308, 0.776, 6.116], [5.854, 5.488, 11.109], [7.689, 7.313, 14.448], [6.03, 9.64, 9.09], [7.02, 7.79, 6.033], [4.394, 8.638, 12.341], [3.078, 0.115, 11.626], [7.302, 1.797, 8.502], [9.79, 8.679, 9.936], [4.41, 7.724, 5.672], [0.564, 7.515, 6.503], [3.772, 9.286, 10.962], [9.622, 7.086, 5.876], [4.414, 2.258, 5.367], [3.168, 1.792, 11.249], [9.19, 0.365, 11.36], [1.221, 1.483, 8.989], [6.127, 2.892, 8.542], [3.434, 6.524, 6.153], [5.793, 6.359, 12.49], [3.928, 3.719, 7.49], [5.436, 10.142, 5.759], [4.317, 1.161, 7.708], [8.194, 6.815, 6.627], [3.628, 3.622, 5.901], [8.135, 2.38, 7.218], [4.995, 3.822, 14.252], [0.884, 2.815, 6.485], [3.536, 6.479, 7.763], [10.091, 1.473, 9.172], [1.424, 10.497, 6.565], [8.848, 4.271, 8.731], [2.868, 0.084, 5.828], [5.616, 8.594, 6.322], [3.342, 5.223, 12.95], [0.703, 9.109, 6.246], [4.55, 1.934, 12.424], [2.656, 3.112, 12.199], [4.897, 10.083, 10.106], [10.112, 3.799, 6.397], [3.932, 2.344, 9.896], [3.521, 6.6, 9.394], [1.507, 2.741, 8.002], [5.178, 4.101, 11.514], [7.828, 9.955, 14.12], [1.231, 8.246, 14.099], [3.191, 8.143, 9.979], [9.087, 2.177, 15.28], [6.592, 5.744, 19.679], [10.37, 0.385, 21.962], [8.622, 9.768, 21.675], [6.616, 8.433, 18.988], [6.87, 9.446, 23.486], [8.621, 7.045, 21.483], [8.618, 1.795, 21.475], [1.693, 1.754, 19.277], [3.487, 5.724, 19.872], [3.303, 0.5, 19.881], [5.119, 8.299, 23.064], [3.488, 9.085, 16.52], [3.443, 2.936, 19.362], [1.619, 8.301, 23.067], [1.618, 4.522, 21.677], [10.185, 5.151, 16.538], [5.119, 9.77, 21.672], [8.619, 3.046, 23.061], [7.041, 0.554, 19.861], [8.62, 4.52, 21.675], [6.624, 3.043, 19.348], [3.46, 7.079, 16.408], [3.37, 1.754, 23.431], [3.374, 7.005, 23.44], [7.872, 4.604, 13.599], [6.869, 5.634, 21.966], [8.705, 3.885, 18.451], [5.163, 7.22, 19.435], [8.431, 0.957, 17.792], [5.117, 4.521, 21.676], [6.866, 7.006, 23.434], [6.868, 1.754, 23.429], [6.197, 1.351, 15.34], [4.624, 6.959, 14.792], [5.116, 7.046, 21.48], [1.935, 6.435, 17.872], [5.117, 1.795, 21.475], [10.366, 1.753, 23.434], [1.619, 9.77, 21.674], [3.369, 0.385, 21.96], [1.616, 7.048, 21.485], [10.194, 8.621, 19.01], [8.302, 9.432, 18.588], [8.621, 8.298, 23.066], [7.968, 0.608, 15.792], [3.368, 9.447, 23.487], [1.616, 1.798, 21.477], [5.118, 3.046, 23.061], [10.371, 9.445, 23.49], [10.367, 7.003, 23.443], [1.257, 7.487, 19.424], [10.369, 5.636, 21.969], [6.694, 4.59, 18.074], [1.618, 3.048, 23.063], [6.871, 0.383, 21.959], [3.368, 5.636, 21.968], [8.464, 2.062, 19.415], [1.648, 7.214, 15.339], [10.329, 1.127, 19.766], [4.991, 3.454, 17.366], [6.5, 5.761, 14.372], [3.152, 4.602, 18.238], [5.108, 1.749, 19.322], [6.868, 4.194, 23.489], [10.584, 5.85, 19.766], [3.343, 8.319, 19.147], [7.309, 4.894, 16.139], [4.848, 6.146, 17.651], [10.368, 4.193, 23.491], [9.055, 4.1, 15.06], [3.367, 4.194, 23.491], [1.902, 7.458, 12.836], [8.2, 9.257, 16.705], [4.9, 0.148, 13.664], [10.316, 4.769, 18.32], [3.544, 1.375, 15.168], [2.863, 4.914, 16.16], [1.307, 5.071, 11.872], [4.857, 2.618, 15.693], [8.504, 8.407, 12.176], [1.212, 5.364, 15.506], [3.901, 6.97, 13.038], [4.999, 0.502, 17.855], [2.003, 0.526, 17.625], [9.575, 3.391, 11.064], [3.581, 9.93, 18.269], [1.257, 3.578, 18.407], [2.466, 0.084, 15.882], [0.295, 4.671, 14.077], [1.908, 9.7, 14.386], [7.394, 5.183, 10.708]]}, "notes_on_the_results": {"known_limit": "Where our DFT code holds a lanthanide's 4f shell in the core, it uses pslibrary's PAW files with an added f projector. That projector was set by agreement with VASP, so a repeat in VASP isn't wholly independent. "}, "run_times": ["melt and quench of 2 cells with the learned potential PET-MAD, 64 runs (164 atoms): 2,640 to 5,559 s each on 4 vCPUs (AMD EPYC, Intel Xeon).", "r²SCAN relaxation in our DFT code, 128 runs (164 atoms): 117 to 1,167 s each on 16 vCPUs (AMD EPYC, Intel Xeon).", "HSE06 single point in our DFT code, 4 runs (164 atoms): 481 to 775 s each on 16 vCPUs (AMD EPYC, Intel Xeon)."]}